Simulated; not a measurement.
{"formula": "Li2BeTiO4", "space_group": "I-4", "property": "band gap", "method": {"name": "HSE06, without phonons or spin–orbit coupling, but for the values that name the coupling", "program": "dft"}, "notes": ["HSE06's band edges were sought on its k-mesh, at points where the ground state's bands lie at or near their edges, and where its own levels pointed to a narrower gap. So a place that symmetry doesn't fix is usually taken from those bands, and is only rough.", "Coordinates of k are in the reciprocal axes of the conventional cell."], "structure": {"cell": {"a": 4.393, "c": 8.058}, "sites": [["Li", "2a", 0, 0, 0], ["Li", "2c", 0, 0.5, 0.25], ["Be", "2b", 0, 0, 0.5], ["Ti", "2d", 0, 0.5, 0.75], ["O", "8g", 0.204, 0.2322, 0.6185]], "relaxed_in": "r²SCAN", "starting_structure": "a calculated one from the Alexandria database"}, "values": {"band_gap_eV": 6.8, "gap_type": "indirect", "valence_top_at": "near k = (0.07, 0.44, 0)", "conduction_bottom_at": "zone-boundary point k = (0, 0, 1)", "least_direct_gap_eV": 6.88, "least_direct_gap_at": "near k = (0.2, 0.05, 1)", "band_gap_with_spin_orbit_eV": 6.8}, "ground_state": {"method": "r²SCAN", "program": "dft", "energy_above_hull_meV_per_atom": 80, "band_gap_eV": 5.41, "magnetic_order": "none"}, "notes_on_the_results": {"notes": ["Spin–orbit coupling doesn't change the gap in r²SCAN on this structure, and so is taken not to change HSE06's."], "on_the_method": {"known_error": "In our tests on 35 oxides of early transition metals to which it gave over 4 eV, HSE06's gap was always wider than the measured one, mostly an edge of absorption, by 1.0 eV on average."}}, "run_times": {"this_property": ["HSE06 single point with band energies (8 atoms, 75 k-points, bands at 7 k-points): 8 s on 16 vCPUs (Intel Xeon).", "r²SCAN+SOC single point with band energies (8 atoms, 128 k-points, with a search for the band edges over many further k-points): 11 s on 16 vCPUs (Intel Xeon).", "Together these used 5.1 vCPU-minutes.", "Of these, the runs added for a study of the band edges with spin–orbit coupling (methods run: r²SCAN+SOC) used 2.9 vCPU-minutes.", "A calculation may also rest on runs that weren't added for it."]}}